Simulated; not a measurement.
{"series": "Ni(CH3CH(CH2)NCHCHNCH(CH3)CH3)(iPr-dad)* → Ni(iPr-dad)* + CH3CH(CH2)NCHCHNCH(CH3)CH3* (iPr-dad is 1,4-diisopropyl-1,4-diazabutadiene, C8H16N2), on the clean faces of conductors", "what_changes": "the face", "about": "These values are gathered from the members' own records, and the series may have further members that aren't given here. A pair of members is compared in the methods that have both. The methods disagree on it if two put it in opposite orders, each by more than any stated margin, and it's otherwise too close to tell if one is within that margin. Signs are counted likewise. A percentage is null where the mean size is within the margin. Agreement between methods doesn't show that they're right.", "quantities": [{"quantity": "the reaction's energy, in eV", "methods_and_checks": ["Plane-wave PAW DFT. rev-vdW-DF2 made the structures and vibrations, from starts that learned potentials proposed, and r²SCAN+rVV10, optB88-vdW and RPBE are single points on those structures. optB88-vdW is close kin to rev-vdW-DF2, so their agreement shows little, and RPBE has no dispersion, so it binds large fragments too weakly. A star marks what is adsorbed. Each fragment is alone in its cell on a clean face, where a film that grows is crowded and rough. Energies are electronic, with no zero-point energy unless they say so. Against 9 binding energies of H, O and small molecules on Ru, Rh and Ir, derived from measurements, the mean absolute error was 0.33 eV (29% of the mean size) in rev-vdW-DF2, 0.49 (43%) in r²SCAN+rVV10, 0.33 (29%) in optB88-vdW and 0.29 (25%) in RPBE. In rev-vdW-DF2, all of them were too strong. RPBE's error is mostly that of NH₃ and two alkanes, which it binds too weakly or not at all. In rev-vdW-DF2, 7 differences between them of over 0.2 eV (0.61 on average) were 25% off, and 100% had the right sign. So rev-vdW-DF2 missed our pass mark (0.2 eV and 25%, with differences under 50% off and 85% right in sign). Trends between faces are barely tested. No measured case had a halogen, a precursor or a large ligand, or was on Mo or a compound. In all 26 whole reactions that were checked against tabulated enthalpies (of metal halides, carbonyls and RuO₄), all four methods put the way from the gaseous precursor to the film too far uphill, by a mean 1.6 to 1.9 eV a molecule (47% to 57% of the mean size). Their spread doesn't show this error, and how it's shared among the steps is unknown."], "members": [{"member": "NiAl(100)", "rev-vdW-DF2": -1.13, "r²SCAN+rVV10": -1.1, "optB88-vdW": -1.05, "RPBE": -1.66}, {"member": "δ-Ni₂Si(100)", "rev-vdW-DF2": -0.7, "r²SCAN+rVV10": -0.8, "optB88-vdW": -0.5, "RPBE": -0.93}], "agreement": {"margin": 0.05, "all methods but RPBE": {"on_each_member's_sign": {"agree": 2, "disagree": 0}, "on_each_pair's_order": {"agree": 1, "disagree": 0}}, "all methods": {"on_each_member's_sign": {"agree": 2, "disagree": 0}, "on_each_pair's_order": {"agree": 1, "disagree": 0}}, "r²SCAN+rVV10 against rev-vdW-DF2": {"on_each_member's_sign": {"agree": 2, "disagree": 0}, "on_each_pair's_order": {"agree": 1, "disagree": 0}, "mean_difference": -0.035, "mean_absolute_difference_as_percent_of_the_mean_size": 7.1, "mean_absolute_difference_in_changes_between_members_as_percent_of_their_mean_size": 30.2}, "optB88-vdW against rev-vdW-DF2": {"on_each_member's_sign": {"agree": 2, "disagree": 0}, "on_each_pair's_order": {"agree": 1, "disagree": 0}, "mean_difference": 0.14, "mean_absolute_difference_as_percent_of_the_mean_size": 15.3, "mean_absolute_difference_in_changes_between_members_as_percent_of_their_mean_size": 27.9}, "RPBE against rev-vdW-DF2": {"on_each_member's_sign": {"agree": 2, "disagree": 0}, "on_each_pair's_order": {"agree": 1, "disagree": 0}, "mean_difference": -0.38, "mean_absolute_difference_as_percent_of_the_mean_size": 41.5, "mean_absolute_difference_in_changes_between_members_as_percent_of_their_mean_size": 69.8}}}, {"quantity": "the barrier, as the rise from the reactants to the highest of them, the top and the products, in eV", "methods_and_checks": ["Plane-wave PAW DFT. rev-vdW-DF2 made the structures and vibrations, from starts that learned potentials proposed, and r²SCAN+rVV10, optB88-vdW and RPBE are single points on those structures. optB88-vdW is close kin to rev-vdW-DF2, so their agreement shows little, and RPBE has no dispersion, so it binds large fragments too weakly. A star marks what is adsorbed. Each fragment is alone in its cell on a clean face, where a film that grows is crowded and rough. Energies are electronic, with no zero-point energy unless they say so. Against 15 barriers of small molecules on Ru, Rh, Ir and NiAl, derived from measurements (three are those of functionals that match molecular beams, one of them RPBE), the mean absolute error was 0.41 eV (46% of the mean size) in rev-vdW-DF2, 0.50 (55%) in r²SCAN+rVV10, 0.35 (39%) in optB88-vdW and 0.16 (18%) in RPBE. On average rev-vdW-DF2 put the 7 from the gas 0.56 eV (77%) too low, the 5 splittings on the surface 0.29 eV (31%) too low and the 3 recombinations 0.28 eV (22%) too high. In rev-vdW-DF2, 29 differences between them of over 0.2 eV (0.87 on average) were 58% off, and 86% had the right sign. So rev-vdW-DF2 missed our pass mark (0.2 eV and 25%, with differences under 50% off and 85% right in sign). RPBE met it. Trends between faces are barely tested. No measured case had a halogen, a precursor or a large ligand, or was on Mo or a silicide. In all 26 whole reactions that were checked against tabulated enthalpies (of metal halides, carbonyls and RuO₄), all four methods put the way from the gaseous precursor to the film too far uphill, by a mean 1.6 to 1.9 eV a molecule (47% to 57% of the mean size). Their spread doesn't show this error, and how it's shared among the steps is unknown."], "members": [{"member": "NiAl(100)", "note": "On a rigid slab the saddle has no imaginary mode, so its lowest one is left out of the rates.", "rev-vdW-DF2": 0.8, "r²SCAN+rVV10": 0.97, "optB88-vdW": 0.79, "RPBE": 0.85}, {"member": "δ-Ni₂Si(100)", "rev-vdW-DF2": 0.34, "r²SCAN+rVV10": 0.44, "optB88-vdW": 0.32, "RPBE": 0.1}], "agreement": {"margin": 0.05, "all methods but RPBE": {"on_each_member's_sign": {"agree": 2, "disagree": 0}, "on_each_pair's_order": {"agree": 1, "disagree": 0}}, "all methods": {"on_each_member's_sign": {"agree": 2, "disagree": 0}, "on_each_pair's_order": {"agree": 1, "disagree": 0}}, "r²SCAN+rVV10 against rev-vdW-DF2": {"on_each_member's_sign": {"agree": 2, "disagree": 0}, "on_each_pair's_order": {"agree": 1, "disagree": 0}, "mean_difference": 0.135, "mean_absolute_difference_as_percent_of_the_mean_size": 23.7, "mean_absolute_difference_in_changes_between_members_as_percent_of_their_mean_size": 15.2}, "optB88-vdW against rev-vdW-DF2": {"on_each_member's_sign": {"agree": 2, "disagree": 0}, "on_each_pair's_order": {"agree": 1, "disagree": 0}, "mean_difference": -0.015, "mean_absolute_difference_as_percent_of_the_mean_size": 2.6, "mean_absolute_difference_in_changes_between_members_as_percent_of_their_mean_size": 2.2}, "RPBE against rev-vdW-DF2": {"on_each_member's_sign": {"agree": 2, "disagree": 0}, "on_each_pair's_order": {"agree": 1, "disagree": 0}, "mean_difference": -0.095, "mean_absolute_difference_as_percent_of_the_mean_size": 25.4, "mean_absolute_difference_in_changes_between_members_as_percent_of_their_mean_size": 63.0}}}]}